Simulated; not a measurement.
{"formula": "Ca5Ga6O14", "space_group": "Cmc2_1", "property": "point defect", "of": {"defect": "interstitial H"}, "method": {"name": "HSE06 supercell at one k-point, with the atoms held where r²SCAN left them after a search in PBEsol, and corrected for its size", "program": "VASP 6.6.1, with our DFT code for the band gap and the permittivities, and pydefect 0.10.1 for the correction", "known_error": "Hydrogen's levels were 0.09 eV from measured ones on average in eight semiconductors, though in wide gaps it came out deep where a shallow state is also seen."}, "notes": ["Charges from +1 to −1 were calculated, in a supercell of 100 atoms whose images lie 11.3 Å apart. There, at one mean-value k-point, away from Γ, VASP relaxed eleven defect structures with PBEsol, and then, with r²SCAN, the best at each charge that the defect held. A relaxation stops, often at its first step in the second functional, once it is predicted to gain under 4 meV more in the first or 8 meV in the second, and that gain is counted. One that runs out of steps may have up to 50 meV left. The size correction (after Kumagai and Oba) uses a static permittivity of 7.8 to 11.8 by axis.", "Only its likeliest places were calculated, so a lower one may have been missed. Only the nearest neighbours are listed, so longer bonds may be left out.", "The remaining notes are on the crystal's structure and ground state.", "The gap in r²SCAN is typically 20 to 30% too narrow, by our tests."], "caution": "Some of these results are doubtful; see the notes after them.", "values": {"host_band_gap_eV": 4.91, "stable_charges": [1, -1], "transition_levels": [{"charges": "+1/-1", "above_valence_band_eV": 4.25, "below_conduction_band_eV": 0.66}]}, "structure": {"cell": {"a": 11.49, "b": 11.269, "c": 10.473}, "sites": [["Ca", "4a", 0, 0.0268, 0], ["Ca", "8b", 0.1427, 0.316, 0.0452], ["Ca", "8b", 0.1586, 0.3999, 0.4974], ["Ga", "4a", 0, 0.1997, 0.3049], ["Ga", "4a", 0, 0.4997, 0.2799], ["Ga", "8b", 0.1437, 0.1453, 0.7371], ["Ga", "8b", 0.244, 0.097, 0.2687], ["O", "4a", 0, 0.1129, 0.6723], ["O", "4a", 0, 0.2005, 0.1314], ["O", "4a", 0, 0.3534, 0.3672], ["O", "4a", 0, 0.4884, 0.1082], ["O", "8b", 0.1253, 0.1245, 0.3794], ["O", "8b", 0.1263, 0.4342, 0.8665], ["O", "8b", 0.1608, 0.1494, 0.9096], ["O", "8b", 0.2138, 0.2781, 0.6626], ["O", "8b", 0.2346, 0.028, 0.654]], "relaxed_in": "r²SCAN", "starting_structure": "a calculated one from the Materials Project"}, "ground_state": {"method": "r²SCAN", "program": "our DFT code", "energy_above_hull_meV_per_atom": 2, "magnetic_order": "none"}, "notes_on_the_results": {"notes": ["VASP then ran HSE06 on four of the defect's structures and on the perfect cell, with the atoms held. Those are the states that were stable in r²SCAN or might become so, and the hybrid hasn't tested any other charge. The valence-band top is the perfect cell's highest level, moved by r²SCAN's step from its k-point to the true top, and the gap of 4.9 eV is HSE06's by our DFT code.", "As the Fermi level rises through the gap, the defect's charge goes from +1 to −1. (+1/−1) lies 4.25 eV above the valence-band top and 0.66 eV below the conduction-band bottom. It takes more than one electron at once (negative U), and there the charge 0 lies 0.61 eV higher by a hydrogen-like estimate.", "Counting from the valence-band top, the study from r²SCAN's energies, in the same gap, has (+1/−1) at 4.05 eV.", "At a charge of +1, it has 1 O at 1.00 Å. At a charge of −1, it has 2 Ga at 1.84 to 2.03 Å, and one O atom has moved 0.7 Å away from it.", "HSE06 often makes so wide a gap too narrow, by a few tenths of an eV or, in the widest, by over 2 eV, so levels may lie further from one edge or both than is given, and one just inside the true gap may be missed."]}, "run_times": {"this_property": ["Our DFT code, r²SCAN single point (50 atoms, 16 k-points): 30 s on 4 vCPUs (AMD EPYC).", "Our DFT code, HSE06 single point with band energies (50 atoms, 8 k-points, bands at 1 k-point): 5.7 min on 16 vCPUs (AMD EPYC).", "Our DFT code, r²SCAN single point with band energies (50 atoms, 32 k-points, bands at 4 k-points): 14 s on 16 vCPUs (AMD EPYC).", "Our DFT code, r²SCAN DFPT Γ-point phonons, permittivity and Born charges with their ground state (50 atoms, 16 k-points, further k-points of its own for the field's response): 5.0 min on 16 vCPUs (AMD EPYC).", "pydefect, finite-size charge corrections, 19 runs: 2 to 3 s each on 4 vCPUs, summing to 42 s.", "Its runs, timed or not, include those on the perfect crystal, and the semilocal search for the defect's structures."]}}